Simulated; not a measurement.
{"formula": "Rb3Y2PuSe6", "space_group": "C2/m", "property": "band gap", "method": {"name": "HSE06, without phonons or spin–orbit coupling", "program": "dft", "known_error": "We have no test on such magnets, and in our tests on four magnetic dioxides of actinides HSE06 missed the measured gap by 0.3 eV on average."}, "notes": ["The least direct gap is taken within one spin.", "Spin–orbit coupling, which is left out, splits a partly filled f shell, and may change this gap markedly.", "Coordinates of k are in the reciprocal axes of the conventional cell.", "The remaining notes are on the crystal's structure and ground state.", "A partly filled 5f shell has several states in r²SCAN, and a calculation can end in one that is up to 0.1 eV per atom above the lowest, with another gap and another ranking of the magnetic orders.", "r²SCAN puts the filled 5f levels of plutonium too high and the empty ones too low, so the real gap may be much wider than r²SCAN's.", "r²SCAN+rVV10 can choose the wrong magnetic order, or give one to a crystal that really has none."], "caution": "The crystal's structure or ground state is in some doubt; see the notes after the results.", "structure": {"cell": {"a": 7.362, "b": 12.703, "c": 8.254, "beta": 107.27}, "sites": [["Rb", "2a", 0, 0, 0], ["Rb", "4g", 0, 0.3342, 0], ["Y", "4h", 0, 0.1667, 0.5], ["Pu", "2d", 0, 0.5, 0.5], ["Se", "4i", 0.227, 0, 0.6982], ["Se", "8j", 0.2356, 0.3309, 0.6983]], "relaxed_in": "r²SCAN+rVV10", "starting_structure": "a calculated one from the Alexandria database"}, "values": {"band_gap_eV": 2.3, "gap_type": "indirect", "valence_top_at": "Γ", "conduction_bottom_at": "zone-boundary point k = (0, 1, 0)", "least_direct_gap_eV": 2.78, "least_direct_gap_at": "Γ", "band_gap_with_spin_orbit_eV": null}, "ground_state": {"method": "r²SCAN+rVV10", "program": "dft", "energy_above_hull_meV_per_atom": 0, "band_gap_eV": 0.99, "band_gap_with_spin_orbit_eV": 0.86, "magnetic_order": "ferromagnetic", "kind_of_order_is_decided_in_this_method": false}, "notes_on_the_results": {"notes": ["Both edges belong to the majority spin.", "HSE06 with spin–orbit coupling isn't set up here for magnets. The change that the coupling makes in r²SCAN+rVV10 would leave a gap of 2.17 eV, but what it does to this partly filled shell there needn't hold in HSE06.", "The remaining notes are on the crystal's structure and ground state.", "The ground state's moments on plutonium are the spins alone, without the orbital moments that spin–orbit coupling brings. The real moments on plutonium, and their order, may be quite different, or they may vanish.", "The magnetic order is undecided, since the lowest states are too close to rank with confidence."]}, "run_times": {"this_property": ["HSE06 single point with band energies, 2 runs (12 atoms, 3×3×3 k-mesh, bands at 9 k-points, spin-polarised): 12 to 15 min each on 16 vCPUs (Intel Xeon).", "PBEsol+U single point, 2 runs (12 atoms, 8 k-points, spin-polarised): 18 to 49 s each on 4 vCPUs (Intel Xeon).", "PBEsol+U search for the lowest filling of the orbitals (12 atoms, 8 k-points, spin-polarised, light settings): 81 s on 4 vCPUs (Intel Xeon).", "Together these used 7.4 vCPU-hours."]}}